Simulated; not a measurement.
{"series": "Loss of X from NiX as a radical, in the gas", "what_changes": "the ligand X", "about": "These values are gathered from the members' own records, and the series may have further members that aren't given here. A pair of members is compared in the methods that have both. The methods disagree on it if two put it in opposite orders, each by more than any stated margin, and it's otherwise too close to tell if one is within that margin. Signs are counted likewise. A percentage is null where the mean size is within the margin. Agreement between methods doesn't show that they're right.", "quantities": [{"quantity": "the reaction's enthalpy at 298 K, in kJ/mol", "methods_and_checks": ["Single points, in Gaussian bases, on PBE0-D3(BJ) structures, with shared vibrational and spin–orbit terms. CCSD(T) is in a triple-zeta basis, with MP2's correction to quadruple zeta. A member may never have been made. The check that follows covers only the members that are marked as within it. On 30 measured transition metals' bond enthalpies (nearly all to F, Cl or methyl, and none of them to Zr or Hf), ωB97M-V is off by a mean of 18 kJ/mol (4.8%), and passes the marks that were set beforehand."], "members": [{"member": "NiF (X = F)", "note": "It's within the check. The methods disagree on the spin of Ni: the broken-symmetry singlet (a mixture of spins, with ⟨S²⟩ = 1.00 in ωB97M-V) is lower in ωB97M(2). Every value is for the triplet. CCSD(T) is unsure for NiF, whose T1 diagnostic is 0.068. The DFT code warned of NiF in CCSD(T) (reference not lowest), so that method's value is less sure. Its own record has more doubts.", "ωB97M-V": 417.1, "PBE0-D3(BJ)": 406.4, "r²SCAN-D4": 425.9, "ωB97M(2)": 447.6, "CCSD(T)": 407.9}, {"member": "NiCl (X = Cl)", "note": "It's within the check. ωB97M-V's reaction energy is 32 kJ/mol above CCSD(T)'s 344 (both electronic), so the main value is unsure. The methods disagree on the spin of Ni: the broken-symmetry singlet (a mixture of spins, with ⟨S²⟩ = 1.00 in ωB97M-V) is lower in ωB97M(2). Every value is for the triplet. CCSD(T) is unsure for NiCl, whose T1 diagnostic is 0.046.", "ωB97M-V": 374.0, "PBE0-D3(BJ)": 365.7, "r²SCAN-D4": 371.8, "ωB97M(2)": 399.7, "CCSD(T)": 341.6}, {"member": "NiBr (X = Br)", "note": "It's within the check. The methods disagree on the spin of Ni: the broken-symmetry singlet (a mixture of spins, with ⟨S²⟩ = 1.00 in ωB97M-V) is lower in ωB97M(2). Every value is for the triplet.", "ωB97M-V": 318.0, "PBE0-D3(BJ)": 320.1, "r²SCAN-D4": 323.4, "ωB97M(2)": 355.8, "CCSD(T)": 310.9}, {"member": "NiI (X = I)", "note": "It's within the check. NiI has a degenerate ground state, whose spin–orbit lowering (about 7 kJ/mol to first order) is treated only roughly, and may be missed in part or wholly. Every method shares that error. Ni has a degenerate ground state, whose spin–orbit lowering (about 7 kJ/mol to first order) is treated only roughly, and may be missed in part or wholly. Every method shares that error. The methods disagree on the spin of Ni: the broken-symmetry singlet (a mixture of spins, with ⟨S²⟩ = 1.00 in ωB97M-V) is lower in ωB97M(2). Every value is for the triplet.", "ωB97M-V": 265.1, "PBE0-D3(BJ)": 271.6, "r²SCAN-D4": 267.9, "ωB97M(2)": 306.0, "CCSD(T)": 261.2}], "agreement": {"margin": 4.0, "all methods": {"on_each_member's_sign": {"agree": 4, "disagree": 0}, "on_each_pair's_order": {"agree": 6, "disagree": 0}}, "PBE0-D3(BJ) against ωB97M-V": {"on_each_member's_sign": {"agree": 4, "disagree": 0}, "on_each_pair's_order": {"agree": 6, "disagree": 0}, "mean_difference": -2.6, "mean_absolute_difference_as_percent_of_the_mean_size": 2.0, "mean_absolute_difference_in_changes_between_members_as_percent_of_their_mean_size": 12.1}, "r²SCAN-D4 against ωB97M-V": {"on_each_member's_sign": {"agree": 4, "disagree": 0}, "on_each_pair's_order": {"agree": 6, "disagree": 0}, "mean_difference": 3.7, "mean_absolute_difference_as_percent_of_the_mean_size": 1.4, "mean_absolute_difference_in_changes_between_members_as_percent_of_their_mean_size": 7.0}, "ωB97M(2) against ωB97M-V": {"on_each_member's_sign": {"agree": 4, "disagree": 0}, "on_each_pair's_order": {"agree": 6, "disagree": 0}, "mean_difference": 33.7, "mean_absolute_difference_as_percent_of_the_mean_size": 9.8, "mean_absolute_difference_in_changes_between_members_as_percent_of_their_mean_size": 10.3}, "CCSD(T) against ωB97M-V": {"on_each_member's_sign": {"agree": 4, "disagree": 0}, "on_each_pair's_order": {"agree": 6, "disagree": 0}, "mean_difference": -13.2, "mean_absolute_difference_as_percent_of_the_mean_size": 3.8, "mean_absolute_difference_in_changes_between_members_as_percent_of_their_mean_size": 17.1}}}, {"quantity": "the length of the bond that breaks, in Å", "methods_and_checks": ["Relaxed in PBE0-D3(BJ), in the DFT code. On 33 measured gas-phase bond lengths, PBE0-D3(BJ) is off by a mean of 0.009 Å (0.5%), and passes the marks that were set beforehand."], "members": [{"member": "NiF (X = F)", "PBE0-D3(BJ)": 1.731}, {"member": "NiCl (X = Cl)", "PBE0-D3(BJ)": 2.056}, {"member": "NiBr (X = Br)", "PBE0-D3(BJ)": 2.182}, {"member": "NiI (X = I)", "PBE0-D3(BJ)": 2.349}]}]}